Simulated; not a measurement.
{"formula": "AlF3", "space_group": "Cmcm", "property": "point defect", "of": {"defect": "S on F's site", "site": ["F", "16h", 0.1841, 0.1051, 0.5313]}, "method": {"name": "r²SCAN supercell at one k-point, searched from several starting structures in PBEsol, relaxed in VASP, given its energies by single points in our DFT code, corrected for its size, and set against HSE06's band edges", "program": "VASP 6.6.1 for the supercells' structures, with our DFT code for their energies, our DFT code for the band edges and the permittivity, and pydefect 0.10.1 for the correction", "known_error": "Twenty-four acceptors' levels were 0.26 eV from measured ones on average, and mostly too deep; formation energies were 0.5 eV off for Schottky and Frenkel pairs, nearly all in halides, and a like calculation of neutral oxygen vacancies was 0.8 eV off. All those tests but the oxygen vacancies' had VASP's energies for the supercells, and not our DFT code's. The cells weren't relaxed again in our DFT code, which would usually change the energies only slightly. A capture's relaxation and emission peak are more sensitive to that."}, "notes": ["The remaining notes are on the crystal's structure and ground state.", "A real form can lie above another if it is made at high pressure or temperature. DFT can also misrank two forms, as r²SCAN puts rutile above anatase, and hcp Co above bcc.", "The gap of a halide in r²SCAN is typically 25 to 35% too narrow, by our tests."], "structure": {"cell": {"a": 6.927, "b": 11.936, "c": 7.083}, "sites": [["Al", "4a", 0, 0, 0], ["Al", "8d", 0.25, 0.25, 0], ["F", "4c", 0, 0.0274, 0.25], ["F", "8f", 0, 0.2861, 0.0355], ["F", "8g", 0.2223, 0.7269, 0.25], ["F", "16h", 0.1841, 0.1051, 0.5313]], "relaxed_in": "r²SCAN", "starting_structure": "a measured one from the Crystallography Open Database"}, "values": {"host_band_gap_eV": 10.26, "stable_charges": [3, 2, 1, 0, -1], "further_charges_may_be_stable": true, "transition_levels": [{"charges": "+3/+2", "above_valence_band_eV": 1.23, "below_conduction_band_eV": 9.03}, {"charges": "+2/+1", "above_valence_band_eV": 2.65, "below_conduction_band_eV": 7.6}, {"charges": "+1/0", "above_valence_band_eV": 3.37, "below_conduction_band_eV": 6.89}, {"charges": "0/-1", "above_valence_band_eV": 6.41, "below_conduction_band_eV": 3.85}], "formation_energy_with_fermi_level_at_valence_band_top_eV": {"+3": null, "+2": -3.56, "+1": null, "0": 2.46, "-1": 8.87}, "formation_energy_with_fermi_level_in_mid_gap_eV": 2.46, "growth_for_these_energies": {"favours_the_defect": "most", "chemical_potentials_from_elements_at_0_K_eV": {"S": 0.0, "F": -4.11}, "in_equilibrium_with": ["elemental S", "solid Al₂S₃ from the Materials Project"]}, "unpaired_electrons": {"+3": null, "+2": 1, "+1": null, "0": 1, "-1": 0}, "capture_of_a_carrier": {"charge_before": -1, "captures": "hole", "zero_phonon_line_eV": 6.41, "relaxation_energy_eV": 1.37, "mean_phonon_energy_meV": 72, "huang_rhys_factor": 19.2, "classical_barrier_to_nonradiative_capture_eV": 4.62, "emission_peak_if_radiative_eV": 5.04, "emission_width_at_300_K_eV": 0.79}}, "ground_state": {"method": "r²SCAN", "program": "our DFT code", "energy_above_hull_meV_per_atom": 8, "magnetic_order": "none"}, "notes_on_the_results": {"notes": ["Charges from +3 to −1 were calculated, in a supercell of 72 atoms whose images lie 9.9 Å apart. There, at one mean-value k-point, away from Γ, VASP relaxed 16 defect structures with PBEsol, and then, with r²SCAN, the best at each charge that the defect held. A relaxation stops, often at its first step in the second functional, once it is predicted to gain under 4 meV more in the first or 8 meV in the second, and that gain is counted. One that runs out of steps may have up to 50 meV left. The size correction (after Kumagai and Oba) uses a static permittivity of 4.1 to 4.3 by axis. Of three sites it is on the one that is lowest at a charge of −1, by 0.18 and 0.70 eV in PBEsol. Its other charges were started only there, and on another site its levels may differ. Of the four sites that F has, only three were calculated.", "Aligned by the mean electrostatic potential, HSE06's valence-band top lies 1.17 eV below r²SCAN's, and its conduction-band bottom 0.16 eV above r²SCAN's, whose gap is 8.92 eV with the supercell's settings. Unless it is said below, a deep level stays put while those edges move, so its depth changes by that edge's shift.", "The formation energies and levels are from single points in our DFT code with r²SCAN, at the same k-point, on the structures that VASP relaxed: the perfect cell's and the defect's at charges of +3, +2, +1, 0 and −1. The elements' energies are our DFT code's too, as the chemical potentials are. The structures, the spins, the orbitals that decide which states count and the relaxation that follows a capture are VASP's. So are r²SCAN's own gap and band edges above, and the energy by which the perfect crystal traps a carrier, which therefore compares only roughly with the energies here.", "At a charge of −1, it has 2 Al at 2.17 Å, where F had 2 Al at 1.80 Å, and lies 0.8 Å off the site. At a charge of 0, with one unpaired electron and 89% of the atoms' spin on one S, it has 2 Al at 2.30 Å and 3 F at 2.62 to 2.78 Å, where F had 2 Al at 1.80 Å and 3 F at 2.55 Å, and lies 0.8 Å off the site. At a charge of +1, it has 1 F at 1.77 Å, where F had 2 Al at 1.80 Å (of which 2 Al are now 2.44 to 2.47 Å away), and lies 1.0 Å off the site. At a charge of +2, with one unpaired electron and 82% of the atoms' spin on one S, it has 1 F at 1.71 Å, where F had 2 Al at 1.80 Å (of which 2 Al are now 3.05 to 3.16 Å away), and lies 1.8 Å off the site. At a charge of +3, it has 3 F at 1.70 to 2.02 Å, where F had 2 Al at 1.80 Å (of which 2 Al are now 2.86 to 3.33 Å away), and lies 1.7 Å off the site.", "At a charge of −1 the defect can capture a hole from the valence-band top, which frees 6.41 eV. The atoms then move, by 1.8 amu^½ Å in mass-weighted distance, and give 1.37 eV to phonons, so the emission peaks at 5.04 eV. Of that relaxation, 0.64 eV is the correction for the cell's size, mostly for the ions' polarisation beyond it. The motion and its forces are only those within the cell. By the forces that set off that motion, the phonons' mean energy is 72 meV, and so the Huang–Rhys factor is 19. That makes the band 0.74 eV wide at half its height in the cold, and 0.79 eV at 300 K. The two states' parabolas cross 4.6 eV up, which is the classical barrier to capture without light. Any error in HSE06's gap passes into these energies. Stiff modes rule the phonons' mean energy, so the Huang–Rhys factor is a lower bound. The hole is taken from its band's edge, though by this method it first traps itself in this crystal, by 1.66 eV, which would lower the zero-phonon line by as much. In our tests in GaN, this method's emission peaks were 0.15 to 0.9 eV too low.", "F₂ is taken as no richer than at 1000 K and 1 bar, and all else is at 0 K. With the Fermi level near enough to the valence-band top, or less than 1.39 eV below the conduction-band bottom, its energy is below zero, so it would form until it had pushed the Fermi level back.", "The size correction reaches 4.2 eV, so the energy at a charge of +3 and +2 is less sure. By this method, the last hole at a charge of +3 is bound hardly more deeply, if at all, than one that traps itself in the perfect crystal, which gains 1.66 eV with its self-interaction avoided. So it may belong or pass to the host, and that charge may not be stable. No charge more positive than +3 was calculated, though it may reach one, so a level may be missing, and the formation energy too high. Only the nearest neighbours are listed, so longer bonds may be left out. HSE06 often makes so wide a gap too narrow, by a few tenths of an eV or, in the widest, by over 2 eV, so levels may lie further from one edge or both than is given, and one just inside the true gap may be missed. The edges' error also passes into the formation energies of charged states, and of those with a shallow or localised carrier.", "With two or more holes, this defect may have a lower structure than the search found, since the atoms around it can then bond or move in more ways than were tried. So the values that this is likeliest to change aren't given, and the others are for the structures that were found.", "The remaining notes are on the crystal's structure and ground state.", "The crystal lies 8 meV per atom above another structure of this formula, a measured one (COD 1000467) in space group R-3c."]}, "run_times": {"this_property": ["Our DFT code, r²SCAN single point, 7 runs: from 9 s (24 atoms, 36 k-points) to 33 s (72 atoms, 1 k-point, spin-polarised, charged cell) on 4 vCPUs, summing to 2.6 min.", "Our DFT code, HSE06 single point with band energies (24 atoms, 3×3×3 k-mesh, bands at 1 k-point): 30 s on 16 vCPUs (AMD EPYC).", "Our DFT code, r²SCAN single point with band energies (24 atoms, 84 k-points, bands at 4 k-points): 16 s on 4 vCPUs (AMD EPYC).", "Our DFT code, r²SCAN DFPT Γ-point phonons, permittivity and Born charges with their ground state (24 atoms, 36 k-points, further k-points of its own for the field's response): 34 s on 16 vCPUs (AMD EPYC).", "pydefect, finite-size charge corrections, 18 runs: 2 to 5 s each on 4 vCPUs (AMD EPYC), summing to 63 s.", "Its runs, timed or not, include those on the perfect crystal, and any on an element, but not those behind its hull of competing phases."]}}